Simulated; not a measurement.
{"formula": "SiP", "space_group": "Cmc2_1", "property": "the band gap in LAK, TASK, mTASK or HLE17, semilocal stand-ins for a hybrid", "method": {"name": "a meta-GGA made for gaps, starting from the crystal as relaxed in r²SCAN+rVV10", "program": "VASP 6.6.1", "settings": {"functional": "mTASK"}, "run_in": "mTASK", "in_general": "Each meta-GGA is self-consistent on the ground state's structure and magnetic order, without spin–orbit coupling. Against measured gaps, our mean signed errors for s–p semiconductors and for insulators over 4.5 eV were: TASK +0.1 and −0.5 eV, mTASK +0.4 and +0.5, LAK −0.2 and −2.4, HLE17 −0.3 and −1.7, and r²SCAN −0.6 and −2.5. All were low for oxides with empty d shells, and TASK averaged −0.7 in oxides and fluorides. VASP gives the levels, and our own scripts find the band edges. Any check in GPAW calls Libxc through a wrapper of our own for LAK and HLE17, and makes some of its PAW files afresh."}, "values": {"band_gap_in_mTASK_in_eV": 2.12, "excess_of_the_least_direct_gap_over_the_band_gap_in_mTASK_in_eV": 0.11}, "structure": {"cell": {"a": 3.518, "b": 20.508, "c": 13.827}, "sites": [["Si", "4a", 0, 0.0599, 0], ["Si", "4a", 0, 0.1707, 0.0416], ["Si", "4a", 0, 0.2021, 0.6129], ["Si", "4a", 0, 0.205, 0.4438], ["Si", "4a", 0, 0.4326, 0.9288], ["Si", "4a", 0, 0.4356, 0.0981], ["P", "4a", 0, 0.0004, 0.6401], ["P", "4a", 0, 0.1138, 0.3521], ["P", "4a", 0, 0.2311, 0.9018], ["P", "4a", 0, 0.3106, 0.6423], ["P", "4a", 0, 0.3444, 0.1897], ["P", "4a", 0, 0.4589, 0.3993]], "relaxed_in": "r²SCAN+rVV10", "starting_structure": "a measured one from the Crystallography Open Database"}, "notes_on_the_results": {"notes": ["Band gap in mTASK, by VASP, on the structure that r²SCAN+rVV10 gave: 2.12 eV, indirect, from a point near k = (0.05, 0, 0) to the zone-boundary point k = (0, 1, 0). The least direct gap is 2.23 eV, at a point near k = (0, 0.33, 0). Here k is in the reciprocal axes of the conventional cell.", "Band gap in r²SCAN+rVV10 itself, by our DFT code in the ground state: 1.41 eV, indirect, from a point near k = (0.07, 0.11, 0) to a point near k = (0.36, 0.93, 0)."]}, "run_times": {"this_calculation": ["VASP, mTASK ground state and band-edge search (24 atoms, 20 k-points): 12 min on 16 vCPUs (Intel Xeon)."]}}